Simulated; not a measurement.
{"formula": "Sr3Fe2MoO9", "space_group": "P-3m1", "property": "Bader charges", "method": {"name": "r²SCAN+U (U = 2.5 eV on Fe and 2.7 eV on Mo), with Bader's analysis of the density", "program": "our DFT code", "known_error": "In our tests on over 100 crystals, our DFT code's and VASP's mean charges of an element differed by 0.01 e in the median, and by about 0.3 e at most, in perchlorates, where our DFT code's match a calculation with all the electrons."}, "notes": ["Sites are numbered by element in the order of the structure's list, and are given only where an element's atoms differ by 0.05 e or more.", "A Bader charge is not an oxidation state: in a salt it's usually smaller, and in an alloy it also counts how the atoms share the space.", "Our own script averages the atoms' charges, and gives any maximum of the density on a bond between two like atoms of a non-metal or metalloid to those atoms.", "The remaining notes are on the crystal's structure and ground state.", "In our tests on oxides, the gap in r²SCAN with a U missed measured ones by 0.5 eV on average, and was about as often too wide as too narrow.", "r²SCAN+U can choose the wrong magnetic order, or give one to a crystal that really has none."], "values": {"mean_charges_e": {"Sr": 1.64, "Fe": 1.91, "Mo": 2.9, "O": -1.29}, "charges_of_unlike_sites_e": {"O1": -1.34, "O2": -1.27}, "mean_basin_volumes_Å3": {"Sr": 15.9, "Fe": 7.3, "Mo": 8.1, "O": 12.7}}, "structure": {"cell": {"a": 5.572, "c": 6.854}, "sites": [["Sr", "1a", 0, 0, 0], ["Sr", "2d", "1/3", "2/3", 0.3196], ["Fe", "2d", "1/3", "2/3", 0.8472], ["Mo", "1b", 0, 0, 0.5], ["O", "3e", 0.5, 0, 0], ["O", "6i", 0.1621, 0.8379, 0.6599]], "relaxed_in": "r²SCAN+U (U = 2.5 eV on Fe and 2.7 eV on Mo)", "starting_structure": "a calculated one from the Alexandria database"}, "ground_state": {"method": "r²SCAN+U", "program": "our DFT code", "energy_above_hull_meV_per_atom": 0, "magnetic_order": "antiferromagnetic"}, "run_times": {"this_property": ["Our DFT code, r²SCAN+U single point with Bader charges (15 atoms, 288 k-points, spin-polarised): 30 s on 16 vCPUs (AMD EPYC)."]}}